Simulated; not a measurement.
{"formula": "Cu2GeS3", "space_group": "Cc", "property": "an insulator's band gap by Slater's half-occupation idea, a semilocal stand-in for GW", "method": {"name": "the DFT-1/2 method, starting from the crystal as relaxed in r²SCAN", "program": "VASP 6.6.1; Quantum ESPRESSO 7.5 for the free atoms' tabulated potentials", "run_in": "PBEsol-1/2", "in_general": "Ferreira, Marques and Teles's method (2008) adds to PBEsol the change in an atom's potential on losing half an electron, cut off to give the widest gap. It is self-consistent, without spin–orbit coupling. Against Tran and Blaha's measured gaps (2017), ours average 0.3 eV too wide for 32 semiconductors (at worst 1.0), and too narrow for five wide-gap oxides (0.5), seven wide-gap halides (1.0), and copper(I) oxide and halides (0.9). Quantum ESPRESSO's atomic code gives that change in the potential, and VASP the levels. Our own scripts trim the change, add it to the PAW data, choose the shells and radii, and find the band edges.", "caveats": ["The compounds of copper(I) that we compared with measurement have much Cu d at the top too. On average the gaps of three halides and an oxide came out 0.9 eV too narrow, and those of six chalcopyrites with S, Se or Te 0.3 eV.", "Its base functional and its rule for d shells were kept here partly because the alternatives overshot measured gaps further, and this crystal may have been among those compared."]}, "notes": ["In plain PBEsol, the valence top's projection on the atoms' orbitals is 56% Cu d and 36% S p. Half an electron was taken from each of Cu 3d and S 3p."], "structure": {"cell": {"a": 6.423, "b": 11.211, "c": 6.443, "beta": 109.05}, "sites": [["Cu", "4a", 0, 0.0848, 0], ["Cu", "4a", 0.0043, 0.2521, 0.4993], ["Ge", "4a", 0.02, 0.4126, 0.0186], ["S", "4a", 0.3796, 0.0824, 0.1328], ["S", "4a", 0.3807, 0.2471, 0.6259], ["S", "4a", 0.384, 0.4155, 0.1243]], "relaxed_in": "r²SCAN", "starting_structure": "a calculated one from the Materials Project"}, "values": {"band_gap_in_PBEsol-1/2_in_eV": 0.79, "excess_of_the_least_direct_gap_over_the_band_gap_in_PBEsol-1/2_in_eV": 0}, "notes_on_the_results": {"notes": ["Band gap in PBEsol-1/2, by VASP, on the structure that r²SCAN gave: 0.79 eV, direct, at Γ.", "The radii were scanned on a coarser k-mesh, where plain PBEsol gives a gap of 0.18 eV. With Cu 3d's potential cut off at 1.06, 1.24 and 1.45 Å, the gap is 0.75, 0.78 and 0.76 eV, against 0.21 without it, so 1.25 Å was taken, at the peak of a curve through those. With S 3p's potential cut off at 1.61, 1.89 and 2.21 Å, the gap is 0.72, 0.78 and 0.72 eV, against 0.57 without it, so 1.89 Å was taken.", "With the correction, the projection is 58% Cu d and 37% S p at the valence top, and 32% Ge s, 30% S p and 22% S s at the conduction bottom. The compounds of copper(I) that we compared with measurement have much Cu d at the top too. On average the gaps of three halides and an oxide came out 0.9 eV too narrow, and those of six chalcopyrites with S, Se or Te 0.3 eV.", "Band gap in r²SCAN itself, by our DFT code in the ground state: 0.43 eV, direct, at Γ."]}, "run_times": {"this_calculation": ["VASP, PBEsol-1/2 ground state and band-edge search, with the coarser runs that choose the correction (12 atoms, 100 k-points): 8.2 min on 16 vCPUs (AMD EPYC)."]}}